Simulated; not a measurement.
{"formula": "La6MnTe2", "space_group": "P-62m", "property": "plasma frequency and Fermi velocity", "method": {"name": "r²SCAN+rVV10", "program": "The DFT code and BoltzTraP2 26.3.1", "known_error": "In our tests on 28 metals, its plasma frequencies missed the measured ones by 13% in the median and were mostly too high, most of all in the magnets Fe and FeSn, at 1.7 and 2.6 times the measured."}, "notes": ["BoltzTraP2 interpolated the bands from 176 irreducible k-points. The sums over the Fermi surface are at 300 K, without spin–orbit coupling. The plasma frequency is Drude's, unscreened. All electrons are taken to have one mean free path λ, which isn't calculated. Correlations that make electrons heavier are left out.", "These are the figures of the magnetic order that is given, and can change much with that order.", "The remaining notes are on the crystal's structure and ground state.", "r²SCAN+rVV10 can give a metal moments that are too large, or that the real one lacks, and can choose the wrong order."], "structure": {"cell": {"a": 8.753, "c": 4.321}, "sites": [["La", "3f", 0.4154, 0, 0], ["La", "3g", 0.753, 0, 0.5], ["Mn", "1a", 0, 0, 0], ["Te", "2d", "1/3", "2/3", 0.5]], "relaxed_in": "r²SCAN+rVV10", "starting_structure": "a calculated one from the Alexandria database"}, "values": {"plasma_frequency_eV": 1.9, "rms_fermi_velocity_1e5_m_per_s": 2.12, "resistivity_times_mean_free_path_1e-16_ohm_m2": 33.8, "lowest_plasma_frequency_eV": 1.73, "highest_plasma_frequency_eV": 2.19, "resistivity_times_mean_free_path_along_best_axis_1e-16_ohm_m2": 26.1, "resistivity_times_mean_free_path_along_worst_axis_1e-16_ohm_m2": 39.5, "spin_polarisation_of_current_percent": -41}, "ground_state": {"method": "r²SCAN+rVV10", "program": "dft", "energy_above_hull_meV_per_atom": 41, "magnetic_order": "ferrimagnetic"}, "notes_on_the_results": {"notes": ["The plasma frequency is 1.73 eV in the ab plane and 2.19 along c, with a root mean square of 1.90.", "The resistivity times λ is 39.5 × 10⁻¹⁶ Ω m² in the ab plane and 26.1 along c, with a harmonic mean of 33.8.", "The mean plasma frequency is 1.03 eV for the majority spin and 1.59 eV for the minority spin, which add in squares. In these sums the two spins have 0.50 and 0.48 states per eV and atom, with root-mean-square velocities of 1.62 and 2.53 × 10⁵ m/s. With one relaxation time, the current's spin polarisation is 41%, in favour of the minority spin."]}, "run_times": {"this_property": ["r²SCAN+rVV10 single point with band energies, 5 runs (9 atoms, 432 k-points, spin-polarised): from 42 s (bands at 36 k-points) to 95 s (bands at 320 k-points) on 16 vCPUs (AMD EPYC), summing to 5.4 min.", "BoltzTraP2, band interpolation and Boltzmann transport, 3 runs (9 atoms): from 5 s (14 bands, 36 irreducible k-points) to 6 s (15 bands, 176 irreducible k-points) on 4 vCPUs (AMD EPYC), summing to 16 s.", "Together these used 88 vCPU-minutes."]}}